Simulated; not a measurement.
{"material": "amorphous Ge₄₃Si₂₀Se₃₇", "family": "selector and phase-change alloys", "design": {"base": "Ge", "second": "Si", "second_percent": 20, "third": "Se", "third_percent": 37, "fourth": null, "fourth_percent": 0}, "nominal_atomic_percent": {"Ge": 43.0, "Se": 37.0, "Si": 20.0}, "method": "One cell of this glass, which learned potentials quenched from the melt and DFT then relaxed. One cell's values scatter about the glass's. The melts were cooled under a load, which was chosen to bring six trial glasses near their measured densities. So fast a quench leaves more disorder than a real glass has, and the composition may really crystallise or unmix. VASP then calculated the cells in r²SCAN+rVV10 at one k-point, without spin. A cell counts as relaxed if no force is over 0.15 eV/Å. A learned potential proposes how the ions follow a strain or a field, and directions in which it slides are pinned. That can leave one cell's modulus a fifth too high. The moduli are Voigt's averages, an upper bound. Neighbours are counted within 0.4 Å of the sum of their covalent radii but not across four-membered rings, and their means are over the atoms. The mean bond length averages each kind of bond's median. The formation energy is from the elements' crystals and molecules, whose runs had their own cutoff and k-meshes, with no correction. The electrons' responses are plain r²SCAN's. The spectrum is of independent electrons on a finer mesh, with the empty bands raised by HSE06's shift. Tauc's line is fitted where α is 100,000 to 400,000 per cm. The index is at 1550 nm, from that spectrum alone. The index leaves out the defects' absorption, below the Tauc gap or under 0.25 eV in r²SCAN. A nearly gapless cell's index can be a fifth from the others'.", "check_against_measurements": {"summary": "Against measurements on chalcogenide films and glasses, this method's mean error, and its root-mean-square error in a change, were: density 3% low and 4% (32 cases, and 1 with no value); Young's modulus 14% low and 20% (32 cases); index 7% high and 11% (18 cases); dielectric constant κ 4% high and 24% (8 cases, and 2 with no value); Tauc gap 22% low and 29% (27 cases). Over amorphous materials of all sorts, they were 1% high and 2% for 50 bond lengths, and 1% high and 13% for 53 coordination numbers. Between like materials the Tauc gap did no better than predicting no change. There were too few cases to judge dielectric constant κ. No formation energy or thermal conductivity was compared.", "properties": {"density": {"bar": "met", "least_change_taken_as_resolved": "10%"}, "Young's modulus": {"bar": "missed, with an error in a change of 20%, against a bar of 13% and 44% for predicting no change", "least_change_taken_as_resolved": "22%"}, "refractive index": {"bar": "missed, with an error in a change of 11%, against a bar of 3.5% and 22% for predicting no change", "least_change_taken_as_resolved": "13%"}, "mean bond length": {"bar": "missed, with an error in a change of 2.7% among films, against a bar of 2% and 22% for predicting no change", "least_change_taken_as_resolved": "4%"}, "mean coordination number": {"bar": "missed, with an error in a change of 13% (15% among films), against a bar of 10% and 69% for predicting no change", "least_change_taken_as_resolved": "17%"}}, "failed": {"Tauc gap, between like materials": "an error in a change of 29%, against a bar of 9% and 24% for predicting no change"}}, "atoms_in_the_cell": {"Ge": 43, "Se": 37, "Si": 20}, "density_g_per_cm3": 4.2, "youngs_modulus_gpa": 41.878, "mean_coordination": 3.24, "mean_bond_length_angstrom": 2.408, "formation_energy_ev_per_atom": -0.069, "bulk_modulus_gpa": 30.863, "shear_modulus_gpa": 16.437, "failures": [], "structure_from_the_learned_potential": {"cubic_cell_side_angstrom": 13.821, "positions_angstrom": {"Ge": [[5.784, 5.948, 3.036], [13.365, 4.263, 11.404], [12.68, 6.543, 1.35], [10.589, 1.376, 12.473], [11.502, 4.213, 5.616], [8.093, 5.386, 11.799], [10.42, 3.489, 9.305], [7.345, 7.427, 10.64], [3.643, 6.911, 2.929], [9.606, 3.325, 6.95], [11.275, 13.757, 5.848], [0.674, 4.876, 3.983], [2.729, 3.32, 0.73], [4.271, 5.461, 9.037], [6.217, 3.856, 8.591], [5.158, 3.286, 0.532], [11.775, 6.739, 5.721], [3.587, 7.564, 5.36], [3.49, 4.172, 11.002], [1.666, 4.561, 12.592], [7.234, 3.293, 10.797], [2.609, 6.144, 7.236], [12.524, 3.488, 3.388], [4.109, 9.471, 11.071], [10.417, 5.133, 11.152], [5.958, 13.408, 6.857], [8.43, 6.214, 0.332], [11.488, 3.626, 12.829], [13.155, 1.119, 3.094], [4.037, 3.086, 5.848], [7.603, 4.756, 6.762], [5.256, 8.668, 13.143], [11.298, 10.982, 2.645], [11.647, 11.277, 6.236], [13.384, 3.167, 6.931], [13.266, 6.996, 3.74], [11.156, 13.506, 3.234], [9.848, 0.336, 0.848], [0.484, 8.9, 4.919], [5.089, 1.761, 7.718], [2.083, 5.271, 2.071], [6.071, 4.286, 4.833], [1.752, 4.152, 6.138]], "Se": [[9.587, 10.306, 5.565], [9.02, 7.623, 3.371], [12.08, 10.146, 11.472], [12.759, 2.789, 9.343], [5.164, 7.765, 9.479], [4.776, 6.319, 12.997], [2.667, 9.739, 5.399], [2.313, 0.055, 12.61], [13.501, 0.843, 6.227], [5.781, 12.737, 11.618], [7.738, 1.297, 0.21], [3.37, 2.249, 3.733], [2.183, 2.705, 9.482], [6.21, 8.246, 5.989], [11.258, 8.216, 0.482], [9.318, 4.338, 1.695], [12.516, 10.032, 8.081], [8.774, 0.059, 9.077], [7.448, 9.163, 12.29], [2.399, 10.105, 1.189], [8.831, 8.127, 8.877], [9.526, 11.918, 13.688], [1.022, 7.399, 8.483], [12.17, 13.706, 11.439], [7.991, 13.415, 5.582], [7.273, 2.449, 3.848], [13.269, 11.069, 4.393], [2.743, 12.622, 9.137], [1.781, 9.152, 11.275], [5.492, 13.406, 2.127], [13.455, 1.374, 0.668], [12.419, 6.402, 10.837], [13.059, 11.584, 0.711], [4.006, 12.736, 5.55], [6.138, 11.345, 8.18], [1.893, 13.261, 2.539], [5.929, 9.912, 2.857]], "Si": [[9.165, 1.829, 10.506], [1.868, 1.05, 0.796], [6.219, 5.392, 0.774], [3.61, 0.933, 9.44], [1.349, 8.68, 13.495], [5.252, 2.778, 12.044], [9.736, 7.988, 5.502], [3.837, 0.043, 3.613], [4.334, 0.683, 11.646], [4.301, 8.87, 1.6], [6.804, 7.95, 3.738], [1.027, 6.405, 0.242], [8.09, 7.14, 6.96], [4.679, 11.639, 9.912], [6.284, 1.712, 1.903], [9.331, 0.855, 6.979], [13.313, 8.178, 6.973], [12.932, 9.48, 13.487], [11.531, 4.431, 1.33], [11.571, 11.967, 12.724]]}}, "structure_relaxed_by_dft": {"cubic_cell_side_angstrom": 13.771, "positions_angstrom": {"Ge": [[5.726, 6.004, 3.089], [13.267, 4.255, 11.359], [12.626, 6.453, 1.373], [10.522, 1.349, 12.465], [11.455, 4.189, 5.569], [7.97, 5.401, 11.807], [10.347, 3.561, 9.264], [7.26, 7.4, 10.532], [3.524, 6.91, 3.045], [9.55, 3.337, 6.891], [11.292, 13.686, 5.879], [0.66, 4.72, 3.932], [2.671, 3.262, 0.717], [4.177, 5.409, 8.895], [6.194, 3.872, 8.557], [5.091, 3.309, 0.535], [11.808, 6.696, 5.707], [3.783, 7.664, 5.448], [3.459, 4.174, 10.902], [1.646, 4.496, 12.52], [7.18, 3.285, 10.767], [2.515, 6.176, 7.093], [12.441, 3.327, 3.389], [4.037, 9.411, 10.971], [10.295, 5.161, 11.145], [5.967, 13.397, 6.791], [8.344, 6.281, 0.36], [11.397, 3.609, 12.81], [13.419, 1.008, 3.262], [4.002, 3.084, 5.796], [7.567, 4.821, 6.751], [5.187, 8.692, 13.06], [11.176, 10.945, 2.664], [11.721, 11.243, 6.238], [13.315, 3.106, 6.901], [13.299, 6.887, 3.746], [11.313, 13.497, 3.266], [9.768, 0.374, 0.906], [0.546, 8.817, 4.89], [5.085, 1.786, 7.657], [2.101, 5.212, 2.054], [6.028, 4.345, 4.85], [1.717, 4.105, 6.12]], "Se": [[9.623, 10.239, 5.737], [9.067, 7.732, 3.291], [11.852, 10.043, 11.433], [12.666, 2.813, 9.341], [5.101, 7.717, 9.306], [4.652, 6.343, 12.982], [2.61, 9.784, 5.339], [2.196, 0.142, 12.4], [13.457, 0.731, 6.607], [5.674, 12.661, 11.616], [7.746, 1.464, 0.115], [3.33, 2.148, 3.721], [2.131, 2.67, 9.406], [6.603, 8.62, 5.985], [11.175, 8.131, 0.532], [9.206, 4.378, 1.741], [12.708, 10.066, 8.068], [8.693, 0.104, 9.061], [7.378, 9.168, 12.165], [2.305, 9.973, 1.108], [8.891, 8.071, 8.884], [9.413, 11.888, 13.672], [0.868, 7.123, 8.542], [12.086, 13.619, 11.406], [8.019, 13.337, 5.579], [7.163, 2.44, 3.919], [13.231, 10.994, 4.321], [2.699, 12.586, 9.021], [1.684, 9.157, 11.171], [5.757, 13.377, 2.134], [13.396, 1.235, 0.771], [12.307, 6.425, 10.866], [12.962, 11.494, 0.699], [4.096, 12.629, 5.469], [6.137, 11.359, 8.159], [2.179, 13.053, 2.331], [5.881, 9.863, 2.757]], "Si": [[9.133, 1.863, 10.482], [1.863, 0.977, 0.731], [6.136, 5.429, 0.8], [3.587, 0.932, 9.34], [1.279, 8.568, 13.365], [5.191, 2.775, 11.992], [9.814, 7.956, 5.44], [3.995, 0.002, 3.518], [4.271, 0.685, 11.552], [4.22, 8.752, 1.582], [6.845, 8.004, 3.768], [0.991, 6.319, 0.231], [8.161, 7.191, 6.905], [4.617, 11.589, 9.848], [6.339, 1.777, 1.861], [9.334, 0.854, 6.967], [13.322, 8.139, 6.98], [12.813, 9.391, 13.407], [11.419, 4.373, 1.377], [11.443, 11.892, 12.691]]}}, "run_times": ["melt and quench on a learned NEP in LAMMPS, and an anneal on PET-MAD-S 1.6, 6 runs (100 atoms): 1,031 to 1,481 s each on 4 vCPUs (AMD EPYC, Intel Xeon).", "r²SCAN+rVV10 relaxation in VASP, 6 runs (100 atoms): 332 to 3,028 s each on 16 vCPUs (AMD EPYC, Intel Xeon).", "r²SCAN response to a field in VASP, 3 runs (100 atoms): 2,165 to 2,889 s each on 16 vCPUs (AMD EPYC).", "r²SCAN+rVV10 force constants in VASP, 3 runs (100 atoms): 484 to 1,434 s each on 16 vCPUs (AMD EPYC).", "r²SCAN+rVV10 elastic constants in VASP, 6 runs (100 atoms): 586 to 1,346 s each on 16 vCPUs (AMD EPYC, Intel Xeon).", "HSE06 levels in VASP, 4 runs (100 atoms): 99 to 224 s each on 16 vCPUs (AMD EPYC, Intel Xeon).", "r²SCAN optical spectrum in VASP, 4 runs (100 atoms): 426 to 622 s each on 16 vCPUs (AMD EPYC, Intel Xeon).", "r²SCAN response to a field in VASP, with no result: 55 s on 16 vCPUs (Intel Xeon)."]}